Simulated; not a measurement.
{"formula": "Y3CuAl2", "space_group": "P4/mmm", "property": "optical response and colour of a metal", "method": {"name": "r²SCAN", "program": "dft", "known_error": "In our tests on 21 metals, its reflectance near 633 nm missed the measured one by 4 percentage points in the median, but by 19 to 28 in copper, TiN and AuAl₂, and in an earlier test by 38 in VN."}, "notes": ["The spectrum is that of independent particles, without local fields or spin–orbit coupling. The free electrons' damping isn't calculated, but taken as 0.1 eV. The transitions between bands are smeared by 0.1 eV, and their lifetimes, which would smooth peaks and dips, are left out.", "A reflectance is a flat surface's at normal incidence, and the colour is that of its mirror reflection in daylight. They and ε are means over polarisations. The film is free-standing and has that mean ε, and the sunlight is AM1.5G. The sphere is far smaller than the wavelength, and a value for a range is a mean over photon energy.", "The lowest plasmon is taken as the first energy at which ε₁ rises through zero with an ε₂ under 2, or under 5 if that zero is sharp. The strongest peak of energy loss can lie far higher. Over 8 eV ε₁ often grazes zero, so the plasmon can be many eV wide, and another zero could have counted. Its energy hasn't been tested against measurement."], "values": {"unscreened_plasma_energy_of_free_electrons_eV": 3.42, "polarisation_of_plasmon_and_onset": "none, as they are those of the mean ε", "lowest_plasmon_eV": 13.07, "interband_onset_eV": null, "reflectance_percent": {"450 nm": 55, "550 nm": 58, "633 nm": 53, "650 nm": 53}, "permittivity_at_633_nm": {"ε1": 5.0, "ε2": 23}, "interband_ε2": {"0.5 eV": 31, "0.75 eV": 23, "1 eV": 25, "1.25 eV": 26, "1.5 eV": 23, "2 eV": 23, "3 eV": 13, "5 eV": 6.3}, "colour_CIELAB": {"L*": 80, "a*": -4, "b*": 0, "C*": 4}, "sunlight_absorbed_by_an_opaque_piece_percent": 45, "daylight_through_a_10_nm_film_percent": 18, "width_of_hyperbolic_range_eV": 0.0, "absorption_of_a_small_sphere_in_water_um2_per_um3": {"400 to 700 nm": 14, "700 to 1350 nm": 5.0}, "mean_interband_ε2_from_800_to_2500_nm": 25}, "structure": {"cell": {"a": 3.465, "c": 11.323}, "sites": [["Y", "1a", 0, 0, 0], ["Y", "2g", 0, 0, 0.347], ["Cu", "1d", 0.5, 0.5, 0.5], ["Al", "2h", 0.5, 0.5, 0.1746]], "relaxed_in": "r²SCAN", "starting_structure": "a calculated one from the Alexandria database"}, "ground_state": {"method": "r²SCAN", "program": "dft", "energy_above_hull_meV_per_atom": 46, "magnetic_order": "none"}, "notes_on_the_results": {"notes": ["The mean ε₁ first rises through zero at 0.73 eV, but with an ε₂ of 26 that is too damped to count as a plasmon. The lowest zero that is sharp, or has little loss, is the plasmon at 13.07 eV.", "Up to 8 eV, the mean ε₂ of the transitions between bands has a local peak of 27 at 1.2 eV. It is already over 1 at 0.3 eV, the lowest energy that is looked at, so no onset is given. A clear window, in which it stays under 1 just above the plasmon, is looked for only where the plasmon lies under 5 eV.", "At 633 nm, depending on the polarisation, it reflects 52% across c and 55% along c, a contrast of 3 points.", "The absorption of a small sphere of it in water has no strong, clear peak between 0.5 and 5 eV, but rises to 80 μm² per μm³ by 5 eV. The sphere's plasmon needs ε₁ near −3.5 and a small ε₂.", "From 5.44 eV to 5.68 eV, ε₁ is negative for one polarisation and positive for another, and that is the widest of several such stretches. But to count as hyperbolic it has to be larger in size than ε₂ in both, and no such range is 0.05 eV wide. Within that stretch it comes nearest at 5.56 eV, where ε is −2.8 + 5.0i across c and 0.40 + 5.8i along c."]}, "run_times": {"this_property": ["r²SCAN single point with independent-particle optics (6 atoms, 486 k-points, 85 bands, k·p interpolation between the k-points): 49 s on 4 vCPUs (AMD EPYC)."]}}